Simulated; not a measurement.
{"property": "how strain changes a point defect's energies", "host": "zinc-blende CdTe", "formula": "CdTe", "defect": "Ru on a site of Cd", "symbol": "Ru_Cd", "method": "Plane-wave PAW DFT, in a supercell of 256 sites with one k-point away from Γ, Gaussian smearing of 0.01 eV and no symmetry, at 0 K and without vibrations, dispersion or spin–orbit coupling. Each charge starts from its own lowest site, structure and spin, which a search of many sites, rebonded shapes and random moves had found in r²SCAN and HSE06, without strain. Other low shapes or spins were tried again here, and any that came lower was taken. HSE06 relaxed the atoms to 0.005 eV/Å without strain, and to 0.01 at each strain of the series. DD-r²SCAN and r²SCAN each moved the atoms again, without strain. Each method has its own lattice and elastic constants, and its cutoff's middle is 390 eV in HSE06, 450 eV in DD-r²SCAN and 450 eV in r²SCAN. DD-r²SCAN is a dielectric-dependent global hybrid on r²SCAN, whose 13.3% of exact exchange is the inverse of r²SCAN's optical permittivity. Each relaxed cell was searched for lower electronic states, with an open shell's net spin held. A strained one starts from the unstrained structure and magnetic order, so another form may come lower under strain. Dipoles come from the stress less the perfect supercell's, averaged over the defect's own symmetry. Charged formation energies have Kumagai and Oba's correction, with r²SCAN's static permittivity and its slope in the strain. Their dipoles take the band edge's own slope, in place of the program's estimated offset.", "known_error": "Against measurements, and as a share of their mean size, HSE06 missed the volumes of 12 dopants in Si, Ge, GaAs and diamond by 20% on average, the pressure shifts of 16 levels in Si, Ge, GaAs and InP by 19%, and the traceless dipoles of 6 defects in Si and diamond by 26%, with every clear sign right. Most of those levels' shifts are largely the band's own. No other host was checked, and so no oxide or nitride.", "definitions": "Strain and stress are positive in tension. The conventional cell's a lies along x and its b in the plane of x and y, and tensors are listed as xx, yy, zz, yz, xz and xy. The elastic dipole is minus the formation energy's slope in the strain, with the atoms' chemical potentials fixed. The relaxation volume is that energy's slope in the pressure, where 1 Å³ is 6.24 meV/GPa. It's the crystal's change of volume at a fixed number of sites. An atom's listed neighbours are only its nearest, and may leave out bonds that are over about a tenth longer. A charged defect's values depend on where its electrons go, and have the Fermi level tied to the valence band's top unless they name the conduction band. Where a strain splits either edge, dipoles and slopes take its mean, while the series takes the highest valence state and the lowest conduction one. Under biaxial strain the crystal is a film on the named plane with a free face, and under uniaxial stress a bar along the named direction with free sides, both by linear elasticity. Slopes are for the printed orientation under each equivalent plane or direction. The series takes at each sign the one that lowers the energy most, as if the defect could turn. Each charge is oriented and turned by itself, so the difference of two charges' printed slopes needn't be a level's.", "notes": ["At the charge 0: Another spin lay close in the search, so the spin is uncertain.", "By the search it can also take the charge +2, at which it wasn't strained.", "At some strains the program doubted the state or energy of the charge 0 (changed_orbitals)."], "host_crystal": {"space_group": "F-43m", "a_b_c_Å": {"HSE06": [6.564, 6.564, 6.564], "DD-r²SCAN": [6.542, 6.542, 6.542], "r²SCAN": [6.557, 6.557, 6.557]}, "volume_per_atom_Å3": {"HSE06": 35.35, "DD-r²SCAN": 34.99, "r²SCAN": 35.25}, "bulk_modulus_GPa": {"HSE06": 40, "DD-r²SCAN": 42, "r²SCAN": 40}, "elastic_constants_in_HSE06_GPa": {"C11": 52, "C12": 33, "C44": 20}, "band_gap_eV": {"HSE06": 1.5, "DD-r²SCAN": 1.83, "r²SCAN": 1.17}, "gap_under_pressure_meV_per_GPa": {"HSE06": 86.0, "DD-r²SCAN": 83.7, "r²SCAN": 79.7}, "dipole_to_add_per_unit_charge_for_the_conduction_band_in_HSE06_eV": [3.4, 3.4, 3.4, 0.0, 0.0, 0.0]}, "states": [{"charge": 1, "net_spin_μB": 1, "structure_in_HSE06": {"point_group_within_0.04_Å": "mm2", "in_words": "One Ru has 4 Te at 2.58 to 2.61 Å, and lies on a site of Cd, which in the perfect crystal has 4 neighbours at a mean 2.84 Å. The host's other largest moves are Te by 0.34 Å and Te by 0.34 Å. The largest moments, in μB, are 0.74 on Ru.", "nearest_atoms_Å": ["Ru 0.00 0.00 0.00", "Te 1.45 -1.45 1.57", "Te -1.45 1.45 1.57", "Te -1.60 -1.60 -1.29", "Te 1.60 1.60 -1.29"]}, "Bader_charges_and_volumes_in_HSE06": "Ru +0.17 e and 23.9 Å³; the perfect host's Cd +0.63 e and 24.9 Å³; the perfect host's Te -0.63 e and 45.7 Å³", "elastic_dipole_eV": {"HSE06": [-3.0, -3.0, -4.8, 0.0, 0.0, 2.1], "DD-r²SCAN": [-3.1, -3.1, -4.8, 0.0, 0.0, 2.1], "r²SCAN": [-3.2, -3.2, -4.8, 0.0, 0.0, 2.0]}, "relaxation_volume_Å3": {"HSE06": -14.7, "DD-r²SCAN": -14.1, "r²SCAN": -14.9}, "relaxation_volume_with_the_Fermi_level_at_the_conduction_band_Å3": {"HSE06": -0.9, "DD-r²SCAN": -0.6, "r²SCAN": -2.1}, "slopes_of_the_formation_energy": {"meV_per_%_of_biaxial_strain": {"(0 0 1)": {"HSE06": -2, "DD-r²SCAN": -3, "r²SCAN": -1}, "(0 1 0), (1 0 0)": {"HSE06": 39, "DD-r²SCAN": 38, "r²SCAN": 37}}, "meV_per_%_of_strain_under_uniaxial_stress": {"[1 1 0]": {"HSE06": -22, "DD-r²SCAN": -23, "r²SCAN": -20}, "[1 -1 0], [1 0 -1], [0 1 1], [0 1 -1], [1 0 1]": {"HSE06": 20, "DD-r²SCAN": 19, "r²SCAN": 19}}}}, {"charge": 0, "net_spin_μB": 4, "structure_in_HSE06": {"point_group_within_0.04_Å": "-43m", "in_words": "One Ru has 4 Te at 2.74 Å, and lies on a site of Cd, which in the perfect crystal has 4 neighbours at a mean 2.84 Å. The largest moments, in μB, are 2.97 on Ru, 0.16 on Te, 0.16 on Te and 0.16 on Te.", "nearest_atoms_Å": ["Ru 0.00 0.00 0.00", "Te -1.59 -1.57 -1.57", "Te 1.59 1.57 -1.57", "Te 1.59 -1.57 1.57", "Te -1.59 1.57 1.57"]}, "Bader_charges_and_volumes_in_HSE06": "Ru +0.44 e and 25.8 Å³", "elastic_dipole_eV": {"HSE06": [-2.2, -2.2, -2.2, 0.0, 0.0, 0.0], "DD-r²SCAN": [-2.2, -2.2, -2.2, 0.0, 0.0, 0.0], "r²SCAN": [-2.6, -2.6, -2.6, 0.0, 0.0, 0.0]}, "relaxation_volume_Å3": {"HSE06": -8.9, "DD-r²SCAN": -8.3, "r²SCAN": -10.2}, "slopes_of_the_formation_energy": {"meV_per_%_of_biaxial_strain": {"(0 0 1), (0 1 0), (1 0 0)": {"r²SCAN": 17}}, "meV_per_%_of_strain_under_uniaxial_stress": {"[1 1 0], [1 -1 0], [1 0 -1], [0 1 1], [0 1 -1], [1 0 1]": {"HSE06": 8, "DD-r²SCAN": 7, "r²SCAN": 8}}}}, {"charge": -1, "net_spin_μB": 3, "structure_in_HSE06": {"point_group_within_0.04_Å": "-43m", "in_words": "One Ru has 4 Te at 2.71 Å, and lies on a site of Cd, which in the perfect crystal has 4 neighbours at a mean 2.84 Å. The largest moments, in μB, are 2.36 on Ru.", "nearest_atoms_Å": ["Ru 0.00 0.00 0.00", "Te -1.57 -1.57 -1.57", "Te 1.57 1.57 -1.57", "Te 1.57 -1.57 1.57", "Te -1.57 1.57 1.57"]}, "Bader_charges_and_volumes_in_HSE06": "Ru +0.18 e and 26.8 Å³", "elastic_dipole_eV": {"HSE06": [-3.5, -3.5, -3.5, 0.0, 0.0, 0.0], "DD-r²SCAN": [-3.5, -3.5, -3.5, 0.0, 0.0, 0.0], "r²SCAN": [-3.8, -3.8, -3.8, 0.0, 0.0, 0.0]}, "relaxation_volume_Å3": {"HSE06": -14.1, "DD-r²SCAN": -13.5, "r²SCAN": -15.3}, "relaxation_volume_with_the_Fermi_level_at_the_conduction_band_Å3": {"HSE06": -27.9, "DD-r²SCAN": -26.9, "r²SCAN": -28.0}, "slopes_of_the_formation_energy": {"meV_per_%_of_biaxial_strain": {"(0 0 1), (0 1 0), (1 0 0)": {"HSE06": 24, "DD-r²SCAN": 23, "r²SCAN": 25}}, "meV_per_%_of_strain_under_uniaxial_stress": {"[1 1 0], [1 -1 0], [1 0 -1], [0 1 1], [0 1 -1], [1 0 1]": {"HSE06": 12, "DD-r²SCAN": 12, "r²SCAN": 13}}}}], "levels": [{"transition": "(+1/0)", "above_the_valence_band_eV": {"HSE06": 0.4, "DD-r²SCAN": 0.45, "r²SCAN": 0.45}, "growth_of_its_distance_from_the_valence_band_meV_per_GPa": {"HSE06": 36, "DD-r²SCAN": 36, "r²SCAN": 30}, "growth_of_its_distance_from_the_conduction_band_meV_per_GPa": {"HSE06": 50, "DD-r²SCAN": 48, "r²SCAN": 50}}, {"transition": "(0/-1)", "above_the_valence_band_eV": {"HSE06": 1.14, "DD-r²SCAN": 1.28, "r²SCAN": 0.91}, "growth_of_its_distance_from_the_valence_band_meV_per_GPa": {"HSE06": -32, "DD-r²SCAN": -32, "r²SCAN": -32}, "growth_of_its_distance_from_the_conduction_band_meV_per_GPa": {"HSE06": 118, "DD-r²SCAN": 116, "r²SCAN": 112}}], "agreement_of_the_methods": "Each of the defect's volumes and slopes has 3 methods. Of the 16 that aren't close to zero, they agree on every sign, and their range is a median 8% of the largest size. They agree on the order of the charges' volumes.", "series_in_HSE06": {"hydrostatic_pressure": {"volume_change_%": [-1.5, 0.0, 1.5], "pressure_GPa": [0.61, 0.0, -0.57], "band_gap_eV": [1.552, 1.501, 1.45], "charge_+1": {"change_in_formation_energy_meV": [-56, 0, 53], "the_same_at_the_conduction_band_meV": [-4, 0, 2], "mean_distance_from_Ru_to_its_4_nearest_Te_Å": [2.587, 2.595, 2.603]}, "charge_0": {"change_in_formation_energy_meV": [-34, 0, 32], "mean_distance_from_Ru_to_its_4_nearest_Te_Å": [2.722, 2.736, 2.75]}, "charge_-1": {"change_in_formation_energy_meV": [-54, 0, 51], "mean_distance_from_Ru_to_its_4_nearest_Te_Å": [2.701, 2.715, 2.728]}, "(+1/0)_above_the_valence_band_eV": [0.426, 0.404, 0.384], "(0/-1)_above_the_valence_band_eV": [1.122, 1.142, 1.161]}, "biaxial_strain_on_(0 0 1)_unless_another_is_named": {"strain_%": [-2.0, -1.0, 0.0, 1.0, 2.0], "stress_GPa": [-0.88, -0.43, 0.0, 0.41, 0.79], "volume_change_per_unit_strain": 0.7, "band_gap_eV": [1.487, 1.497, 1.501, 1.427, 1.356], "rise_of_the_valence_top_beyond_its_mean_slope_meV": [56, 27, 0, 48, 92], "what_spin–orbit_coupling_would_add_to_that_rise_meV": [2, 1, 0, -23, -43], "charge_+1": {"plane": ["(0 1 0)", "(0 1 0)", null, "(0 0 1)", "(0 0 1)"], "change_in_formation_energy_meV": [-64, -23, 0, 46, 89], "the_same_at_the_conduction_band_meV": [-78, -26, 0, -27, -56], "mean_distance_from_Ru_to_its_4_nearest_Te_Å": [2.588, 2.591, 2.595, 2.599, 2.603]}, "charge_0": {"change_in_formation_energy_meV": [-40, 0, 27], "mean_distance_from_Ru_to_its_4_nearest_Te_Å": [2.726, 2.729, 2.736, 2.743, 2.751]}, "charge_-1": {"change_in_formation_energy_meV": [-106, -51, 0, -24, -44], "mean_distance_from_Ru_to_its_4_nearest_Te_Å": [2.702, 2.708, 2.715, 2.722, 2.729]}, "(+1/0)_above_the_valence_band_eV": [0.427, 0.413, 0.404, 0.371, 0.342], "(0/-1)_above_the_valence_band_eV": [1.076, 1.105, 1.142, 1.104, 1.071]}, "uniaxial_stress_along_[1 1 0]_unless_another_is_named": {"strain_%": [-1.0, 0.0, 1.0], "stress_GPa": [-0.42, 0.0, 0.41], "volume_change_per_unit_strain": 0.35, "band_gap_eV": [1.472, 1.501, 1.464], "rise_of_the_valence_top_beyond_its_mean_slope_meV": [40, 0, 24], "what_spin–orbit_coupling_would_add_to_that_rise_meV": [-18, 0, -5], "charge_+1": {"direction": ["[1 -1 0]", null, "[1 1 0]"], "change_in_formation_energy_meV": [20, 0, 2], "the_same_at_the_conduction_band_meV": [-9, 0, -35], "mean_distance_from_Ru_to_its_4_nearest_Te_Å": [2.594, 2.595, 2.597]}, "charge_0": {"change_in_formation_energy_meV": [-7, 0, 7], "mean_distance_from_Ru_to_its_4_nearest_Te_Å": [2.733, 2.736, 2.739]}, "charge_-1": {"change_in_formation_energy_meV": [-52, 0, -12], "mean_distance_from_Ru_to_its_4_nearest_Te_Å": [2.711, 2.715, 2.718]}, "(+1/0)_above_the_valence_band_eV": [0.377, 0.404, 0.409], "(0/-1)_above_the_valence_band_eV": [1.097, 1.142, 1.123]}}, "run_times": ["HSE06 relaxation and search for lower states of the perfect supercell, in the DFT code (256 atoms): 171 s on one H100.", "HSE06 relaxation and search for lower states, in the DFT code, 3 runs (256 atoms): 208 to 622 s each on one H100.", "HSE06 relaxations and searches for lower states under strain of the perfect supercell, in the DFT code, 5 runs (256 atoms): 313 to 651 s each on one H100.", "HSE06 relaxations and searches for lower states under strain, in the DFT code, 3 runs (256 atoms): 1,405 to 4,050 s each on one H100.", "r²SCAN relaxation and search for lower states of the perfect supercell, in the DFT code (256 atoms): 874 s on 32 vCPUs (Intel Xeon).", "r²SCAN relaxation, in the DFT code, 2 runs (256 atoms): 844 to 1,200 s each on 32 vCPUs (Intel Xeon 6975P-C).", "HSE06 relaxation, in the DFT code, 2 runs (256 atoms): 82 to 118 s each on one H100.", "DD-r²SCAN relaxation and search for lower states of the perfect supercell, in the DFT code (256 atoms): 246 s on one H100.", "DD-r²SCAN relaxation and search for lower states, in the DFT code, 3 runs (256 atoms): 314 to 723 s each on one H100.", "r²SCAN relaxation and search for lower states, in the DFT code, 3 runs (256 atoms): 1,521 to 4,376 s each on 32 vCPUs (AMD EPYC 9755)."]}